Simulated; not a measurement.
{"formula": "Fr2YCuBr6", "space_group": "Fm-3m", "property": "band gap", "method": {"name": "HSE06, without phonons or spin–orbit coupling, but for the values that name the coupling", "program": "dft"}, "notes": ["The change that spin–orbit coupling makes to the gap is from HSE06 made self-consistent with it.", "The remaining notes are on the crystal's structure and ground state.", "Nearly all the compounds of Fr from which the hull is built are copies of like elements' compounds, so a missing competing phase is likelier than usual.", "r²SCAN binds monovalent Cu in halides too weakly against divalent Cu and the metal, by 0.3 to 0.5 eV for each Cu atom in our tests against measurement. So it makes the real CuCl, CuBr and CuI unstable, and halides with less Cu too stable."], "structure": {"cell": {"a": 10.924}, "sites": [["Fr", "8c", 0.25, 0.25, 0.25], ["Y", "4a", 0, 0, 0], ["Cu", "4b", 0.5, 0.5, 0.5], ["Br", "24e", 0.2551, 0, 0]], "relaxed_in": "r²SCAN+rVV10", "starting_structure": "a guess, made by putting other elements into another crystal's structure, with its cell estimated from like compounds, by learned potentials and a fit to DFT's volumes"}, "values": {"band_gap_eV": 4.09, "gap_type": "indirect", "valence_top_at": "L", "conduction_bottom_at": "Γ", "least_direct_gap_eV": 4.36, "least_direct_gap_at": "L", "band_gap_with_spin_orbit_eV": 4.04, "least_direct_gap_with_spin_orbit_eV": 4.31}, "ground_state": {"method": "r²SCAN+rVV10", "program": "dft", "energy_above_hull_meV_per_atom": 27, "band_gap_eV": 2.64, "band_gap_with_spin_orbit_eV": 2.61, "magnetic_order": "none"}, "notes_on_the_results": {"on_the_method": {"known_error": "In our tests on ten ionic halides to which it gave 4 to 6 eV, HSE06 was 1.1 to 2.6 eV narrower than the measured band gap."}}, "run_times": {"this_property": ["HSE06 single point with band energies, 2 runs (10 atoms): 8 s (16 k-points, bands at 1 k-point) and 15 s (3×3×3 k-mesh, bands at 4 k-points) on 16 vCPUs (Intel Xeon).", "HSE06+SOC single point with band energies (10 atoms, 16 k-points, bands at 1 k-point): 2.9 min on 32 vCPUs (Intel Xeon).", "Together these used 1.7 vCPU-hours."]}}